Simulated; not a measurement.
{"case": "As in place of Si at the interface of SiO₂ on Si(110), graded model", "method": "The results below are calculated by density functional theory, and not measured. Each follows the name of its functional. The learned potential PET-MAD relaxed 295 starting structures. From its lowest and displacements of the best, r²SCAN in our DFT code (PAW, 500 eV, Gaussian smearing of 0.1 eV) relaxed 31 to 0.02 eV/Å on a shifted 3×3 k-mesh, and gave the listed sites' values on 6×5. The slab has a dipole correction. Its two ends are held, at the distance that PET-MAD's relaxation or else the clean cell gave, unless r²SCAN's stress across it was over 0.3 GPa and so reset that. HSE06, also in our DFT code, ran on the whole cell at r²SCAN's structures. Its value is its difference from r²SCAN on 3×3, added to r²SCAN's. Taking that on 2×2 instead moves the energies and shifts that are given by up to 0.01 eV. For the lower density, only each region's lowest site, and any undistorted rival of a distorted one, were relaxed again by r²SCAN in a wider cell, with spin where they had it and values on 3×3. The meshes leave a change of under about 0.03 eV between the densities unresolved. A site has spin only where a moment is given, but HSE06 also allows it on the others that have no wide gap. Nothing has spin–orbit coupling.", "check_against_measurements": "This method failed its check against measurements: at Si/SiO₂, r²SCAN missed six segregation energies from silicon's interior by 0.46 eV (root mean square), binding all five donors and acceptors 0.4 to 0.5 eV too weakly, and HSE06 did no better. Four energies that involve the oxide's interior put the dopant 2.5 to 4.6 eV too high there, and five potential steps missed measured changes in the band offset, mostly at unknown densities of dopant, by 1.06 eV, against 0.64 eV for guessing no change. No measurement tested the offsets themselves, which site is lowest, or any interface but SiO₂ on Si and on SiC.", "numerical_checks": "In 13 cases at insulators, r²SCAN single points in VASP came within 0.06 eV of our DFT code's for one segregation energy each and any shift, and a finer k-mesh moved those by up to 0.03 eV. A longer search found one lower site for that energy, of N by 0.18 eV, and a form of Se in Si that only a dense sheet can take.", "limits": "This is one ordered interface at 0 K, with one dopant atom in each cell. It has no steps, dislocations, vacancies, clusters or second phases, which can dominate a real sample, and nothing tests whether so much of the dopant would dissolve.", "interface": "Calculated figures here are r²SCAN's, unless another method is named. The slab has 30 Å of Si(110), at r²SCAN's lattice constant (a = 5.444 Å), under 16 Å of SiO₂. The oxide is one small network of SiO₄ tetrahedra, of about 2.3 g/cm³ on average, which stands in for the glass but repeats with the cell. The middle of its widest cage is about 2.9 Å from the nearest atom. No bond dangles, and hydrogen closes both outer faces. The cell has six Si atoms that bond both to O and to the semiconductor, with which they are counted. They lie over 1.9 Å of height, and of them four have one O neighbour and two have three O neighbours. Three O atoms each bridge two of them. It is from 176 networks that were annealed by switching bonds under a model of springs. Of the denser ones with this bonding, the learned potential PET-MAD picked and annealed four of low energy, and r²SCAN's energies chose among those. A real interface has many local structures, and this is only one. It was relaxed in r²SCAN with its top free, and its outer atoms at both ends are held from then on. Two dozen coolings of 3 ps with PET-MAD, which began at 700 to 1900 K, all returned to it.", "definitions": "The segregation energy is that of the cell with As on the lowest site found at the interface, less that with it on the lowest found in one side's interior, both in place of Si. It is negative where the dopant prefers the interface, which reaches from about 4.1 Å under the boundary to 3.4 Å over it. The boundary is the height at which Si, below, meets SiO₂. The energies in sites count from that lowest site at the interface. Every cell is neutral and has one dopant, so in an interior too the dopants form a sheet. Its carriers can pass to the other side, 1 to 2 nm away, so that reference isn't a bulk crystal's at a set Fermi level. The shift, or potential step, is the rise that the dopant gives to the bands of SiO₂ against those of Si, from the electrostatic potential at each side's deep atoms. As was also tried in place of O or as an interstitial, with DFT only where the potential put that near the lowest. Sites that replace different atoms are compared at the chemical potentials that the crystals Si and SiO₂ set, which is the oxygen-poor limit, with silica or germania in the quartz form.", "warnings": ["Some of these results are doubtful; see the notes after them."], "dopant_density_in_1e14_per_cm2": 1.59, "segregation_energy_eV": {"from the interior of Si": {"r2SCAN": 0.02, "HSE06": 0.03}, "from the interior of SiO₂": {"r2SCAN": null, "HSE06": null}}, "potential_step_eV": {"r2SCAN": -0.52, "HSE06": -0.51}, "lowest_site_at_the_interface": {"relaxed_in": "r2SCAN", "place": "the second atomic layer of Si", "sort": "in place of Si", "height_over_the_boundary_A": -3.3, "neighbours": "4 Si at 2.40 to 2.47 Å", "replaces_atom": 9}, "partition_energy_eV": {"inside SiO₂ less inside Si": {"r2SCAN": null, "HSE06": null}}, "at_a_lower_density_in_r2SCAN": {"dopant_density_in_1e14_per_cm2": 0.8, "segregation_energy_eV": {"from the interior of Si": 0.01, "from the interior of SiO₂": null}, "potential_step_eV": -0.42, "neighbours_at_the_interface": "4 Si at 2.40 to 2.47 Å"}, "over_all_sorts_of_site_in_r2SCAN": {"lowest_sort": {"at the interface": "in place of O", "inside Si": "in place of Si"}, "segregation_energy_eV": {"from the interior of Si": -0.15}, "potential_step_eV": 0.01}, "sites": [{"relaxed_in": "r2SCAN", "place": "the interior of Si", "sort": "in place of Si", "height_over_the_boundary_A": -16.7, "neighbours": "4 Si at 2.42 to 2.43 Å", "replaces_atom": 50, "counts_as_the_interface": false, "energy_eV": {"r2SCAN": -0.02, "HSE06": -0.03}}, {"relaxed_in": "r2SCAN", "place": "the fifth atomic layer of Si", "sort": "in place of Si", "height_over_the_boundary_A": -9.0, "neighbours": "4 Si at 2.41 to 2.43 Å", "replaces_atom": 26, "counts_as_the_interface": false, "energy_eV": {"r2SCAN": 0.01}, "raises_the_upper_ends_levels_against_the_lowers_by_eV": {"r2SCAN": -0.24}}, {"relaxed_in": "r2SCAN", "place": "the second atomic layer of Si", "sort": "in place of Si", "height_over_the_boundary_A": -3.3, "neighbours": "4 Si at 2.40 to 2.47 Å", "replaces_atom": 9, "counts_as_the_interface": true, "energy_eV": {"r2SCAN": 0.0, "HSE06": 0.0}, "potential_step_eV": {"r2SCAN": -0.52, "HSE06": -0.51}}, {"relaxed_in": "r2SCAN", "place": "the second atomic layer of Si", "sort": "in place of Si", "height_over_the_boundary_A": -3.2, "neighbours": "4 Si at 2.39 to 2.44 Å", "replaces_atom": 10, "counts_as_the_interface": true, "energy_eV": {"r2SCAN": 0.04, "HSE06": 0.04}, "potential_step_eV": {"r2SCAN": -0.57, "HSE06": -0.57}}, {"relaxed_in": "r2SCAN", "place": "the second atomic layer of Si", "sort": "in place of Si", "height_over_the_boundary_A": -3.2, "neighbours": "4 Si at 2.42 to 2.49 Å", "replaces_atom": 7, "counts_as_the_interface": true, "energy_eV": {"r2SCAN": 0.07}, "potential_step_eV": {"r2SCAN": -0.43}}, {"relaxed_in": "r2SCAN", "place": "the first atomic layer of Si", "sort": "in place of Si", "height_over_the_boundary_A": -1.2, "neighbours": "1 O at 1.98 Å and 3 Si at 2.40 to 2.46 Å", "replaces_atom": 108, "moment_muB": {"r2SCAN": 1.0}, "counts_as_the_interface": true, "energy_eV": {"r2SCAN": 1.24}, "potential_step_eV": {"r2SCAN": 0.19}}, {"relaxed_in": "r2SCAN", "place": "the second atomic layer of Si", "sort": "in place of Si", "height_over_the_boundary_A": -1.1, "neighbours": "4 Si at 2.41 to 2.52 Å", "replaces_atom": 113, "counts_as_the_interface": true, "energy_eV": {"r2SCAN": 0.05}, "potential_step_eV": {"r2SCAN": -0.86}}, {"relaxed_in": "r2SCAN", "place": "the interface", "sort": "in place of O", "height_over_the_boundary_A": 0.7, "neighbours": "2 Si at 2.31 to 2.36 Å", "replaces_atom": 159, "moved_off_that_site_A": 1.0, "moment_muB": {"r2SCAN": 1.0}, "counts_as_the_interface": true, "energy_eV": {"r2SCAN": -0.17, "HSE06": -0.16}, "potential_step_eV": {"r2SCAN": 0.01, "HSE06": -0.02}}, {"relaxed_in": "r2SCAN", "place": "the interior of SiO₂", "sort": "in place of O", "height_over_the_boundary_A": 8.2, "neighbours": "2 Si at 2.30 to 2.32 Å", "replaces_atom": 155, "moved_off_that_site_A": 1.0, "moment_muB": {"r2SCAN": 1.0}, "counts_as_the_interface": false, "energy_eV": {"r2SCAN": 0.97}}, {"relaxed_in": "r2SCAN", "place": "the interior of SiO₂", "sort": "in place of Si", "height_over_the_boundary_A": 9.7, "neighbours": "4 O at 1.74 to 1.87 Å", "replaces_atom": 3, "moment_muB": {"r2SCAN": 1.0}, "counts_as_the_interface": false, "energy_eV": {"r2SCAN": 6.37, "HSE06": 6.24}}], "change_in_an_electrons_potential_energy": {"about": "In r²SCAN, with the dopant on that lowest site: the median over the other atoms in slices of 4 Å, against the deep atoms of Si.", "height_over_the_boundary_A": [-29, -25, -21, -18, -14, -10, -6, -2, 2, 6, 10, 14], "eV": [0.01, 0.01, 0.0, -0.01, -0.04, -0.11, -0.28, -0.48, -0.52, -0.52, -0.52, -0.52]}, "why_null": ["For r²SCAN's segregation energy from SiO₂, HSE06's segregation energy from SiO₂, r²SCAN's partition energy, HSE06's partition energy and the lower density's energy from SiO₂: such values for the interior of SiO₂ missed measurements by 2.5 eV or more, so the calculated energies in the oxide are given only in sites."], "structures": {"about": "Cartesian positions in Å, both relaxed in r²SCAN. The doped one has the lowest site at the interface, and began from PET-MAD's relaxed structure. Atoms count from 1.", "cell": [[6.668, 0.0, 0.0], [0.0, 9.4299, 0.0], [0.0, 0.0, 60.9979]], "boundary_z": 37.82, "held_atoms": [91, 92, 93, 94, 95, 96, 97, 98, 99, 100, 101, 102, 118, 120, 124, 126, 127, 128, 129, 130, 133, 145, 156, 165], "clean": ["Si 0.567 1.468 48.106", "Si 3.583 3.421 53.250", "Si 2.363 8.650 47.657", "Si 4.360 9.141 45.310", "Si 5.279 6.269 39.639", "Si 2.171 5.567 36.552", "Si 3.274 2.391 34.633", "Si 5.557 3.110 34.696", "Si 3.353 0.015 34.574", "Si 1.094 6.248 34.591", "Si 5.528 5.514 34.767", "Si 1.155 8.598 34.629", "Si 2.209 3.135 32.686", "Si 4.441 6.265 32.781", "Si 4.466 8.627 32.688", "Si 2.220 5.480 32.687", "Si 0.011 0.001 32.736", "Si 6.649 2.363 32.731", "Si 5.549 5.493 30.831", "Si 5.548 3.136 30.798", "Si 1.115 8.644 30.801", "Si 1.103 6.286 30.785", "Si 3.342 9.411 30.773", "Si 3.331 2.338 30.779", "Si 4.442 6.275 28.891", "Si 4.449 8.631 28.855", "Si 0.001 9.424 28.873", "Si 2.218 3.134 28.862", "Si 2.218 5.494 28.866", "Si 6.663 2.351 28.872", "Si 3.331 2.349 26.940", "Si 5.553 3.135 26.946", "Si 3.334 9.421 26.936", "Si 1.108 6.279 26.943", "Si 5.553 5.492 26.959", "Si 1.111 8.637 26.946", "Si 2.220 3.136 25.016", "Si 4.443 6.279 25.029", "Si 4.444 8.636 25.014", "Si 2.220 5.494 25.019", "Si 6.666 9.423 25.021", "Si 6.665 2.350 25.020", "Si 5.554 5.494 23.101", "Si 5.554 3.136 23.095", "Si 1.110 8.638 23.095", "Si 1.109 6.280 23.094", "Si 3.332 9.423 23.091", "Si 3.332 2.350 23.093", "Si 4.443 6.280 21.173", "Si 4.444 8.638 21.168", "Si 6.666 9.424 21.170", "Si 2.221 3.137 21.169", "Si 2.220 5.495 21.170", "Si 6.666 2.352 21.170", "Si 3.332 2.352 19.244", "Si 5.555 3.138 19.245", "Si 3.332 9.424 19.244", "Si 1.109 6.282 19.245", "Si 5.555 5.495 19.247", "Si 1.110 8.639 19.245", "Si 2.221 3.139 17.319", "Si 4.444 6.282 17.321", "Si 4.444 8.639 17.319", "Si 2.221 5.496 17.320", "Si 6.666 9.426 17.320", "Si 6.666 2.353 17.320", "Si 5.555 5.497 15.396", "Si 5.555 3.140 15.395", "Si 1.110 8.640 15.395", "Si 1.110 6.283 15.395", "Si 3.333 9.426 15.395", "Si 3.333 2.354 15.395", "Si 4.444 6.284 13.471", "Si 4.444 8.641 13.470", "Si 6.667 9.427 13.471", "Si 2.222 3.140 13.470", "Si 2.222 5.498 13.471", "Si 6.667 2.355 13.471", "Si 3.334 2.355 11.547", "Si 5.555 3.142 11.547", "Si 3.333 9.428 11.547", "Si 1.110 6.285 11.547", "Si 5.556 5.499 11.547", "Si 1.111 8.642 11.547", "Si 2.221 3.143 9.626", "Si 4.444 6.286 9.626", "Si 4.446 8.642 9.626", "Si 2.223 5.499 9.626", "Si 6.666 9.430 9.626", "Si 0.001 2.356 9.626", "Si 5.557 5.501 7.713", "Si 5.557 3.143 7.713", "Si 1.111 8.644 7.713", "Si 1.111 6.287 7.713", "Si 3.334 0.000 7.713", "Si 3.334 2.357 7.713", "H 4.857 5.996 6.500", "H 6.257 2.648 6.500", "H 0.411 9.139 6.500", "H 1.811 5.792 6.500", "H 4.034 8.935 6.500", "H 2.634 2.852 6.500", "Si 6.418 1.852 45.154", "Si 0.259 4.402 48.715", "Si 2.346 7.737 43.420", "Si 0.923 7.784 38.429", "Si 4.346 6.399 36.691", "Si 4.501 8.812 36.525", "Si 3.590 4.908 43.981", "Si 5.688 4.008 41.790", "Si 1.596 2.778 43.025", "Si 2.206 3.159 36.647", "Si 0.143 9.240 36.651", "Si 5.937 0.711 50.585", "Si 6.625 2.201 36.651", "Si 3.734 1.757 40.960", "Si 3.093 8.274 40.574", "Si 1.174 1.818 52.686", "Si 0.315 7.496 45.558", "Si 0.372 7.428 51.647", "Si 2.491 6.385 49.655", "Si 5.752 4.823 45.959", "Si 5.042 5.104 50.980", "Si 3.822 0.589 52.675", "Si 3.871 2.070 37.960", "H 0.418 1.732 53.941", "H 3.541 4.177 54.505", "H 4.339 8.832 53.365", "H 0.593 7.793 53.045", "O 2.201 0.548 52.576", "O 5.015 1.116 44.850", "O 0.981 3.002 48.362", "O 2.069 3.185 52.666", "O 5.935 1.126 49.021", "O 5.844 4.786 47.569", "O 6.095 4.271 50.087", "O 3.858 0.455 37.638", "O 2.616 3.622 43.957", "O 5.730 4.968 40.485", "O 2.706 6.184 43.600", "O 0.297 1.226 46.535", "O 1.432 5.500 48.815", "O 6.576 8.674 50.731", "O 1.759 0.462 48.503", "O 5.826 6.357 51.617", "O 5.037 2.548 41.501", "O 6.431 7.404 39.507", "O 0.169 1.768 51.427", "O 3.801 5.553 50.061", "O 0.154 5.900 45.423", "O 2.452 1.995 41.908", "O 3.427 9.274 46.617", "O 2.141 8.436 39.276", "O 6.182 3.418 45.329", "O 4.240 5.125 45.458", "O 4.500 4.187 52.180", "O 5.511 8.101 45.724", "O 1.756 6.862 51.020", "O 5.438 2.569 37.777", "O 0.974 8.060 44.201", "O 3.535 8.634 44.030", "O 4.030 6.973 40.387", "O 2.147 8.062 41.863", "O 1.219 7.853 46.839", "O 4.214 1.937 53.514", "O 4.800 4.745 42.921", "O 0.532 3.767 42.305", "O 4.002 0.166 40.816", "O 3.408 2.334 39.487", "O 2.989 7.616 48.728", "O 1.357 6.344 37.779", "O 4.891 5.794 38.137", "O 4.431 0.701 51.171", "O 0.819 1.691 43.951"], "doped": ["Si 0.571 1.470 48.106", "Si 3.583 3.422 53.251", "Si 2.370 8.653 47.658", "Si 4.366 9.144 45.313", "Si 5.293 6.280 39.637", "Si 2.181 5.580 36.550", "Si 3.294 2.499 34.626", "Si 5.584 3.109 34.693", "As 3.366 0.028 34.565", "Si 1.107 6.237 34.589", "Si 5.537 5.514 34.770", "Si 1.100 8.569 34.626", "Si 2.207 3.141 32.666", "Si 4.445 6.247 32.791", "Si 4.507 8.593 32.640", "Si 2.226 5.480 32.685", "Si 0.019 0.016 32.732", "Si 6.657 2.365 32.725", "Si 5.549 5.492 30.831", "Si 5.548 3.134 30.798", "Si 1.107 8.641 30.800", "Si 1.100 6.284 30.786", "Si 3.329 9.419 30.774", "Si 3.334 2.339 30.774", "Si 4.437 6.273 28.897", "Si 4.446 8.626 28.863", "Si -0.009 9.425 28.878", "Si 2.213 3.134 28.865", "Si 2.216 5.492 28.870", "Si 6.663 2.349 28.876", "Si 3.327 2.348 26.946", "Si 5.548 3.135 26.954", "Si 3.324 9.420 26.949", "Si 1.102 6.278 26.951", "Si 5.548 5.490 26.966", "Si 1.103 8.634 26.955", "Si 2.213 3.134 25.025", "Si 4.436 6.277 25.039", "Si 4.437 8.634 25.028", "Si 2.213 5.491 25.029", "Si 6.658 9.421 25.032", "Si 6.659 2.349 25.030", "Si 5.548 5.492 23.111", "Si 5.548 3.135 23.106", "Si 1.102 8.636 23.107", "Si 1.102 6.279 23.105", "Si 3.325 9.421 23.104", "Si 3.326 2.348 23.103", "Si 4.437 6.279 21.185", "Si 4.437 8.636 21.181", "Si 6.660 9.423 21.182", "Si 2.215 3.136 21.180", "Si 2.214 5.493 21.181", "Si 6.660 2.350 21.181", "Si 3.327 2.351 19.256", "Si 5.550 3.137 19.257", "Si 3.327 9.423 19.256", "Si 1.104 6.280 19.257", "Si 5.549 5.494 19.259", "Si 1.104 8.637 19.257", "Si 2.217 3.138 17.331", "Si 4.440 6.281 17.333", "Si 4.439 8.638 17.331", "Si 2.216 5.495 17.332", "Si 6.662 9.424 17.332", "Si 6.662 2.352 17.332", "Si 5.552 5.496 15.407", "Si 5.552 3.139 15.406", "Si 1.106 8.640 15.407", "Si 1.107 6.282 15.407", "Si 3.330 9.425 15.406", "Si 3.329 2.353 15.406", "Si 4.442 6.283 13.482", "Si 4.441 8.641 13.482", "Si 6.665 9.426 13.482", "Si 2.219 3.140 13.481", "Si 2.219 5.497 13.482", "Si 6.664 2.354 13.482", "Si 3.332 2.355 11.558", "Si 5.554 3.141 11.558", "Si 3.331 9.428 11.558", "Si 1.109 6.285 11.558", "Si 5.555 5.498 11.559", "Si 1.109 8.641 11.558", "Si 2.220 3.143 9.637", "Si 4.443 6.286 9.637", "Si 4.445 8.642 9.637", "Si 2.222 5.499 9.637", "Si 6.666 9.429 9.637", "Si 0.000 2.355 9.637", "Si 5.557 5.501 7.723", "Si 5.557 3.143 7.723", "Si 1.111 8.644 7.723", "Si 1.111 6.287 7.723", "Si 3.334 0.000 7.723", "Si 3.334 2.357 7.723", "H 4.857 5.996 6.510", "H 6.257 2.648 6.510", "H 0.411 9.139 6.510", "H 1.811 5.792 6.510", "H 4.034 8.935 6.510", "H 2.634 2.852 6.510", "Si 6.427 1.854 45.151", "Si 0.261 4.403 48.714", "Si 2.351 7.740 43.422", "Si 0.940 7.789 38.436", "Si 4.357 6.394 36.674", "Si 4.552 8.799 36.548", "Si 3.598 4.910 43.975", "Si 5.695 4.016 41.784", "Si 1.602 2.780 43.018", "Si 2.217 3.178 36.651", "Si 0.179 9.263 36.663", "Si 5.938 0.711 50.585", "Si 6.644 2.213 36.648", "Si 3.742 1.759 40.954", "Si 3.107 8.278 40.579", "Si 1.174 1.818 52.686", "Si 0.321 7.498 45.558", "Si 0.372 7.428 51.647", "Si 2.491 6.387 49.656", "Si 5.758 4.823 45.957", "Si 5.042 5.104 50.980", "Si 3.822 0.589 52.675", "Si 3.883 2.080 37.946", "H 0.418 1.732 53.941", "H 3.541 4.177 54.505", "H 4.339 8.833 53.365", "H 0.593 7.793 53.045", "O 2.201 0.548 52.576", "O 5.024 1.117 44.849", "O 0.984 3.003 48.365", "O 2.069 3.185 52.666", "O 5.937 1.126 49.020", "O 5.847 4.785 47.567", "O 6.095 4.272 50.085", "O 3.855 0.465 37.591", "O 2.627 3.622 43.946", "O 5.742 4.974 40.478", "O 2.711 6.186 43.601", "O 0.304 1.230 46.534", "O 1.431 5.503 48.815", "O 6.576 8.674 50.732", "O 1.763 0.463 48.504", "O 5.826 6.357 51.617", "O 5.039 2.558 41.493", "O 6.447 7.414 39.515", "O 0.169 1.768 51.427", "O 3.801 5.553 50.061", "O 0.160 5.902 45.424", "O 2.455 1.997 41.896", "O 3.436 9.279 46.622", "O 2.159 8.446 39.279", "O 6.192 3.420 45.324", "O 4.247 5.124 45.453", "O 4.500 4.187 52.180", "O 5.516 8.103 45.726", "O 1.757 6.863 51.021", "O 5.453 2.568 37.779", "O 0.976 8.061 44.198", "O 3.538 8.637 44.036", "O 4.044 6.978 40.392", "O 2.157 8.066 41.864", "O 1.228 7.857 46.835", "O 4.214 1.937 53.514", "O 4.809 4.755 42.915", "O 0.537 3.768 42.301", "O 4.018 0.168 40.822", "O 3.416 2.318 39.475", "O 2.992 7.618 48.729", "O 1.372 6.354 37.785", "O 4.905 5.819 38.132", "O 4.432 0.701 51.171", "O 0.828 1.693 43.947"]}, "notes_on_the_results": {"warnings": ["At the interface r²SCAN puts As 0.17 eV lower in place of O, so the main values aren't those of its lowest site.", "In r²SCAN a site in the second atomic layer of Si is only 0.05 eV over the interface's lowest and gives a shift of −0.86 eV, so the shift hangs on which is taken.", "The doped cell has a partly filled band. So its step includes the band bending in Si by any carriers that balance the dopant's charge, and isn't a change in the band offset."]}, "run_times": ["r²SCAN relaxation in our DFT code, 37 runs (174 to 348 atoms): 93 to 1,235 s each on 16 vCPUs (AMD EPYC, Intel Xeon).", "search of the dopant's sites with the learned potential PET-MAD (174 atoms): 833 s on 16 vCPUs (AMD EPYC).", "r²SCAN single point in our DFT code, 28 runs (2 to 348 atoms): 4 to 407 s each on 16 vCPUs (AMD EPYC).", "r²SCAN single point in our DFT code, 5 runs (174 to 348 atoms): 307 to 462 s each on 32 vCPUs (AMD EPYC).", "HSE06 single point in our DFT code, 6 runs (174 atoms): 128 to 235 s each on 32 vCPUs (AMD EPYC).", "HSE06 single point in our DFT code, 5 runs (174 atoms): 202 to 578 s each on 60 vCPUs (AMD EPYC, Intel Xeon).", "HSE06 single point in our DFT code, 3 runs (2 to 174 atoms): 7 to 115 s each on 16 vCPUs (AMD EPYC).", "r²SCAN relaxation in our DFT code (348 atoms): 488 s on 32 vCPUs (AMD EPYC).", "r²SCAN band edges of a bulk crystal in our DFT code, 2 runs (2 atoms): 4 to 5 s each on 16 vCPUs (AMD EPYC).", "HSE06 band edges of a bulk crystal in our DFT code (2 atoms): 6 s on 16 vCPUs (AMD EPYC)."]}